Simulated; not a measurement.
{"material": "amorphous In₇₄Al₁₃Hf₁₃ oxide", "nominal_atomic_percent": {"Al": 5.07, "Hf": 5.07, "In": 28.85, "O": 61.01}, "how_its_cells_were_made": "The learned potential PET-MAD-S 1.6 cooled 6 melts of about 100 atoms (starting temperature 3200 to 3800 K) at 71 to 250 K/ps, with its pressure corrected to DFT's, to 45% of their starting temperature, and then to 300 K in a few ps. VASP, in r²SCAN+rVV10 without spin, then relaxed each glass's atoms and volume at 0 K. Springs kept the hot anions from pairing. So fast a quench leaves more disorder than a real glass has, and the composition may really crystallise or unmix.", "cell": "Number 5 of 6. One cell's values scatter about the glass's.", "atoms_in_the_cell": {"Al": 5, "Hf": 5, "In": 29, "O": 61}, "structure": {"method": "A learned potential's quench, last relaxed in r²SCAN+rVV10 by our DFT code.", "cubic_cell_side_angstrom": 10.841, "positions_angstrom": {"Al": [[7.37, 10.52, 5.41], [9.56, 3.52, 2.46], [8.74, 5.75, 4.9], [10.51, 1.25, 0.16], [4.48, 10.11, 3.21]], "Hf": [[3.89, 6.57, 7.04], [0.49, 6.26, 2.25], [2.24, 8.13, 4.44], [4.96, 4.38, 1.2], [0.02, 10.66, 6.8]], "In": [[8.48, 8.97, 1.0], [8.54, 8.06, 7.63], [5.26, 2.06, 7.93], [7.65, 5.91, 2.0], [3.15, 9.26, 9.08], [9.6, 0.68, 3.4], [4.79, 10.2, 6.36], [2.59, 1.79, 10.0], [6.39, 7.64, 4.74], [4.02, 5.26, 4.09], [10.33, 3.05, 8.38], [0.24, 4.04, 4.91], [3.25, 7.55, 1.02], [0.15, 9.05, 9.69], [2.19, 2.73, 2.36], [2.66, 3.13, 6.66], [0.56, 6.32, 7.3], [2.38, 5.02, 9.97], [1.32, 10.05, 1.78], [9.8, 8.5, 4.4], [8.2, 2.67, 5.7], [2.32, 0.83, 4.82], [5.71, 1.75, 3.03], [7.17, 5.1, 7.64], [9.56, 5.75, 10.16], [5.63, 10.59, 10.72], [5.96, 6.93, 10.09], [7.68, 3.12, 10.65], [8.05, 0.5, 8.68]], "O": [[0.87, 4.22, 6.93], [10.4, 7.26, 8.88], [2.46, 6.38, 3.14], [3.32, 9.81, 4.88], [9.2, 10.49, 5.36], [4.36, 7.25, 4.99], [5.63, 10.68, 1.92], [3.89, 4.74, 6.08], [7.11, 5.96, 5.76], [9.1, 1.74, 10.01], [7.28, 1.26, 4.38], [3.99, 0.35, 9.44], [8.58, 4.2, 8.95], [3.13, 3.45, 0.5], [6.94, 7.59, 1.02], [1.94, 9.03, 0.02], [0.71, 9.29, 5.44], [7.29, 8.86, 6.19], [7.49, 9.86, 10.16], [4.65, 8.61, 10.46], [6.59, 3.24, 6.91], [6.29, 2.79, 1.39], [9.36, 1.56, 7.19], [9.21, 4.44, 6.09], [9.68, 1.9, 1.66], [4.15, 5.93, 0.09], [0.86, 0.4, 3.39], [6.53, 4.94, 0.03], [0.49, 4.12, 2.43], [10.33, 10.25, 0.44], [6.6, 0.36, 6.97], [9.0, 4.43, 0.96], [5.85, 9.84, 4.44], [8.34, 4.54, 3.45], [5.33, 5.99, 8.26], [0.39, 4.54, 9.57], [2.05, 3.03, 4.51], [1.56, 6.32, 0.58], [4.27, 8.59, 7.48], [9.52, 9.84, 8.21], [1.35, 9.73, 8.13], [2.02, 6.9, 5.95], [0.67, 8.25, 2.97], [2.46, 6.48, 8.46], [1.22, 1.35, 6.5], [4.19, 3.49, 2.95], [7.8, 6.78, 9.03], [8.86, 9.7, 2.87], [3.75, 0.93, 3.25], [8.19, 7.2, 3.77], [9.78, 2.59, 4.16], [4.0, 1.35, 6.37], [0.63, 1.54, 9.42], [5.53, 5.72, 2.64], [10.51, 5.92, 4.14], [1.5, 1.24, 0.96], [6.4, 1.62, 9.61], [9.68, 7.13, 6.16], [3.44, 3.17, 8.62], [9.73, 7.07, 1.07], [3.28, 8.98, 2.52]]}}, "density": {"method": "The volume that VASP's r²SCAN+rVV10 gave after the learned potential's quench.", "known_error": "It was 4% from the measured density (root mean square) in 45 oxide glasses and dense films.", "g_per_cm3": 6.95}, "thermal_conductivity": {"method": "Calculated by the harmonic theory of Allen and Feldman, in r²SCAN+rVV10 without spin, by our plane-wave PAW DFT code. That relaxed the cell's atoms again at its volume, to 0.003 eV/Å, and found its force constants by perturbation theory, at 500 eV and Γ. They were interpolated to 4×4×4 wavevectors, with the long-ranged forces of the Born charges. A mode's diffusivity sums its couplings to the others by the heat flux, and we gave that sum's delta function a Gaussian's standard deviation of 1.1 meV, which is four spacings of the lower half of the modes. The modes have Bose–Einstein statistics, and the structure is frozen at every temperature. Anharmonicity, the long free paths of sound waves, any electrons' heat and a film's interfaces are left out.", "known_error": "It usually reads low, and it failed its check on films. For about 55 bulk oxide glasses at room temperature, it gave a median 0.8 of the measured value, and 0.65 to 1.1 for eight in ten. About a quarter of those were measured as diffusivities, which we multiplied by our own heat capacities. For 19 oxide and nitride films the median was 0.8 too, but that range was 0.5 to 1.6, and it predicted the changes between one laboratory's films no better than assuming none. In–Zn and In–Ga–Zn oxides read 0.45 to 0.75, and no oxide of Hf or Zr could be checked. Other temperatures are nearly unchecked, and the cold values can be much lower still, as Si₃N₄'s was at 100 K.", "at_300_k_w_per_m_k": 0.806, "along_x_y_and_z_at_300_k_w_per_m_k": [0.807, 0.805, 0.805], "by_temperature_w_per_m_k": {"100 K": 0.421, "150 K": 0.567, "200 K": 0.675, "250 K": 0.752, "300 K": 0.806, "400 K": 0.872, "500 K": 0.908, "600 K": 0.93}}, "dielectric_response": {"method": "Perturbation theory in r²SCAN+rVV10 by our DFT code, on a shifted 2×2×2 mesh, with the ions' part from the harmonic modes at Γ. One soft mode can dominate that part in a cell.", "known_error": "These weren't themselves checked against measurements. In 356 oxide cells both constants were a median 2% above those of a method in VASP, whose static constant erred by about 25% against measured oxides. That one was 1.6 to 1.8 times too high for five of nine films with much La or Zr, and only 0.4 to 0.6 of the four highest measured constants, those of Nb₂O₅, SrTa₂O₆, LaLuO₃ and a bismuth borate.", "electronic_dielectric_constant": 4.25, "static_dielectric_constant": 15.9, "mean_born_charges_e": {"Al": 2.91, "Hf": 4.77, "In": 3.3, "O": -2.2}}, "notes_on_the_results": {"remarks": ["2 of the 6 melts showed Bragg peaks at first, and ended amorphous only when cooled again, faster."]}, "run_times": ["r²SCAN+rVV10 relaxation, perturbation theory with a field and Allen–Feldman sums in our DFT code (100 atoms): 689 s on 16 vCPUs (AMD EPYC)."]}